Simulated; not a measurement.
{"formula": "K2Pd(OH)6", "space_group": "R-3", "property": "spin–orbit splittings at the band edges", "method": {"name": "r²SCAN with spin–orbit coupling", "program": "dft", "known_error": "In our tests on 11 semiconductors with no atom heavier than tellurium, r²SCAN's split-off energies were typically 5% under the measured ones (in Carrier and Wei, arXiv:cond-mat/0403409), while its gaps are usually too narrow, and its spin splittings have had only one test against measurement (Sakano et al., arXiv:1205.3005)."}, "notes": ["The bands, and so the gap, were made self-consistent with spin–orbit coupling, with no atom moved.", "The crystal has an inversion, which with time reversal keeps every level twofold, so no band's spins are split.", "Coordinates of k are in the reciprocal axes of the conventional cell.", "The remaining notes are on the crystal's structure and ground state.", "In our tests on compounds of Rh, Ir, Pd, Pt or Au with oxygen or a halogen, the gap in r²SCAN was typically 30 to 50% narrower than HSE06's, which may itself be too wide."], "values": {"r²SCAN_gap_without_the_coupling_eV": 2.3, "r²SCAN_gap_with_the_coupling_eV": 2.3, "valence_top_at": "zone-boundary point k = (0, 0.5, 1)", "conduction_bottom_at": "zone-boundary point k = (0, 0.5, 1)", "valence_spin_splitting_meV": 0, "valence_spin_splitting_coefficient_α_eV_Å": 0, "conduction_spin_splitting_meV": 0, "conduction_spin_splitting_coefficient_α_eV_Å": 0}, "structure": {"cell": {"a": 6.396, "c": 12.611}, "sites": [["K", "6c", 0, 0, 0.2872], ["Pd", "3a", 0, 0, 0], ["O", "18f", 0.0459, 0.4623, 0.7583], ["H", "18f", 0.0194, 0.5763, 0.7995]], "relaxed_in": "r²SCAN", "starting_structure": "a calculated one, made by putting other elements into a structure from the Materials Project or the Crystallography Open Database and relaxing it with the learned potential PET-OMat"}, "ground_state": {"method": "r²SCAN", "program": "dft", "energy_above_hull_meV_per_atom": 0, "magnetic_order": "none"}, "notes_on_the_results": {"notes": ["Without the coupling, neither edge is a threefold level that lies clear of the other bands, so no split-off energy is given."]}, "run_times": {"this_property": ["r²SCAN+SOC single point with band energies (15 atoms, 4×4×4 k-mesh, with a search for the band edges over many further k-points): 8 s on 16 vCPUs (AMD EPYC)."]}}